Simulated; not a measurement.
{"title": "Ru dissolved in Al", "series": ["Guests in Al, on the host's site", "Ru in elemental metals, on the host's site"], "method": "Plane-wave PAW DFT in our DFT code, in a neutral periodic cell of the ideal crystal, of fixed size, at 0 K, with no zero-point energy or spin–orbit coupling. The learned potential PET-MAD-S 1.6 proposed starting structures, and gives none of the values. r²SCAN relaxed them with quicker settings: a 2×2×2 k-mesh, a smearing of 0.2 eV, coarser grids, larger cores for a host's late metals, and plane waves that fade out around 390 eV. r²SCAN's energies are single points at those structures, on a 9×9×9 mesh (interpolated from a coarser one) with that cutoff at 450 eV and a search for lower electronic and magnetic states, and are extrapolated from a smearing of 0.1 eV to none. PBEsol, RPBE and optB86b-vdW gave single points on the coarse mesh, with spin only where r²SCAN has moments and with those structures stretched to each one's own lattice, and take r²SCAN's correction for the mesh.", "definitions": "A solution energy is that of putting one guest atom in the crystal, and is positive where that costs energy. The guest comes from hexagonal close-packed Ru. A removed host atom joins the host. A relaxation volume is by how much the defect would swell a free crystal, from the cell's pressure. The strain energy is roughly what that swelling would take off the solution energy, and hasn't been taken off. A route's highest saddle includes the making of any vacancy, and so is its activation energy in equilibrium, along its easiest direction. Routes and sites that aren't listed aren't compared, and may be lower.", "known_errors": "These solution energies haven't been checked against measurements. In metals, solutes' activation energies by vacancies were on average 6% off the measured ones, and their differences 74%. That misses our mark for the differences. In tests, a final mesh 1.6 times as dense moved 9 solution energies by 0.03 eV on average (0.9% of their size, and 0.06 eV at most). Cells of twice the size moved 15 solution energies by 0.05 eV on average (1.4% of their size, and 0.19 eV at most). VASP in our DFT code's place moved 9 solution energies by 0.01 eV on average (0.3% of their size, and 0.03 eV at most).", "host": {"name": "Al", "structure": "face-centred cubic", "space_group": "Fm-3m (225)", "r²SCAN lattice constants, Å": [3.995, 3.995, 3.995], "r²SCAN bulk modulus, GPa": 91, "supercell": "108 sites, at least 11.98 Å from their images"}, "sites": {"on the Al site": {"solution energy, eV": {"r²SCAN": -1.75, "PBEsol": -1.49, "RPBE": -1.54, "optB86b-vdW": -1.47}, "agreement": "r²SCAN, PBEsol, RPBE and optB86b-vdW put it from -1.75 to -1.47 eV, a spread of 16% of r²SCAN's value.", "in r²SCAN": {"guest's nearest atoms' distances, Å": {"Al": [2.76, 2.76, 2.76, 2.76, 2.76, 2.76, 2.76, 2.76, 2.76, 2.76, 2.76, 2.76]}, "guest's moment, μB": 0.0, "relaxation volume, Å³": -8.3, "those distances in the perfect crystal, Å": {"Al": [2.82, 2.82, 2.82, 2.82, 2.82, 2.82, 2.82, 2.82, 2.82, 2.82, 2.82, 2.82]}, "guest's distance from the site, Å": 0.0, "largest move of a host atom, Å": 0.07, "strain energy of the fixed cell, eV": 0.01, "atoms around the guest (x y z from it, Å)": "Al 0.00 -1.95 -1.95; Al 0.00 -1.95 1.95; Al -1.95 -1.95 0.00; Al 1.95 -1.95 0.00; Al -1.95 0.00 1.95; Al 1.95 0.00 1.95; Al -1.95 0.00 -1.95; Al 0.00 1.95 1.95; Al -1.95 1.95 0.00; Al 1.95 0.00 -1.95; Al 0.00 1.95 -1.95; Al 1.95 1.95 0.00"}}}, "compared": {"each route's highest saddle over the guest on its lowest site, eV": {"by vacancies": {"r²SCAN": 2.86, "PBEsol": 2.68, "RPBE": 2.4, "optB86b-vdW": 2.42}}}, "run_times": ["r²SCAN relaxation of the perfect supercell, in our DFT code (108 atoms): 19 s on 16 vCPUs (AMD EPYC).", "r²SCAN single points at the full cutoff, on the fine mesh with a search for lower electronic states, and on the coarse mesh, in our DFT code, 2 runs (108 atoms): 19 to 22 s each on one H100.", "single points in PBEsol, RPBE, optB86b-vdW, in our DFT code, 2 runs (108 atoms): 8 to 15 s each on one H100.", "relaxations of a reference crystal or molecule in each functional, in our DFT code, 4 runs (1 to 2 atoms): 5 to 13 s each on 8 vCPUs (AMD EPYC).", "a search for single sites' forms with the learned potential PET-MAD-S 1.6, which only proposes structures (108 atoms): 69 s on 4 vCPUs (AMD EPYC).", "r²SCAN relaxations of one site, in our DFT code (108 atoms): 114 s on 8 vCPUs (AMD EPYC 9755)."]}